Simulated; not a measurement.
{"formula": "Mg2Ir3Ge", "space_group": "R-3m", "property": "orbital make-up of the electronic states", "method": {"name": "r²SCAN, with Löwdin's projections of the states", "program": "our DFT code", "known_error": "In our tests on 61 crystals, our DFT code and VASP agreed within 0.05 eV on a centre and 1 point on a share nine times in ten, but another choice of orbitals often changes a share by 10 to 60% of itself, and typically moves a centre by 0.1 eV, or by 0.3 for an early metal's d and 0.7 for a metal's p."}, "notes": ["Our DFT code projects the states on free atoms' orbitals, made orthogonal by Löwdin's method, and our own script averages over energy, so counts and shares are approximate.", "A shell's centre is the mean energy of the middle 80% of its filled states, over all its element's atoms, and its marks are the means around their 10% and 90% points. Its count includes its share of the bonds, so a formally empty shell has one too.", "Energies are from the Fermi level, and states are counted down to −12 eV, or −17 for Ge 4s and Ge 4p. A shell may have gaps between its marks, so its centre is a mean and needn't be a level. Weight in a distant band can pull a mark far out, and the centre too.", "Densities of states are of both spins, and are converged to about 5%, except beside narrow peaks and in dips. Those at the Fermi level are averaged over about 0.1 eV, so beside a steep edge they take in its tail.", "The rest of the states lies in shells that aren't named, such as most elements' outer s, or in no orbital, as between the atoms. Most metals' empty p shells aren't projected on, so their neighbours' counts and shares take in part of that weight.", "These states are calculated without spin–orbit coupling, which would split Ir 5d."], "values": {"filled_shells": {"Ir 5d": {"electrons_per_atom": 8.3, "centre_eV": -2.77, "lower_mark_eV": -5.4, "upper_mark_eV": -0.5}, "Ge 4s": {"electrons_per_atom": 1.4, "centre_eV": -9.9, "lower_mark_eV": -11.4, "upper_mark_eV": -3.6}, "Ge 4p": {"electrons_per_atom": 3.0, "centre_eV": -4.79, "lower_mark_eV": -7.1, "upper_mark_eV": -1.6}}, "states_at_the_fermi_level_per_eV_per_atom": 0.8, "mean_states_per_eV_per_atom_in_ranges_from_the_fermi_level": {"−1.5 to 0 eV": 0.84, "−0.3 to 0 eV": 0.89, "0 to 0.3 eV": 0.57, "0 to 1.5 eV": 0.37}, "shares_at_the_fermi_level_percent": {"Ir 5d": 73, "Ge 4p": 6, "Ge 4s": 2, "the rest": 19}, "states_at_the_fermi_level_per_eV_per_atom_of_its_element": {"Ir 5d": 1.17, "Ge 4s": 0.11, "Ge 4p": 0.28}}, "structure": {"cell": {"a": 5.374, "c": 11.55}, "sites": [["Mg", "6c", 0, 0, 0.3755], ["Ir", "9d", 0.5, 0, 0.5], ["Ge", "3a", 0, 0, 0]], "relaxed_in": "r²SCAN", "starting_structure": "a calculated one from the Alexandria database"}, "ground_state": {"method": "r²SCAN", "program": "our DFT code", "energy_above_hull_meV_per_atom": 75, "magnetic_order": "none"}, "notes_on_the_results": {"notes": ["Within 1.5 eV of the Fermi level the density of states, per eV and atom and averaged over about 0.1 eV, is highest (1.03) at −0.55 eV. Within 1.5 eV of the Fermi level it is lowest (0.20) at +1.20 eV.", "The remaining notes are on the crystal's structure and ground state.", "The crystal lies 75 meV per atom above another structure of this formula, one from our own calculations in space group P-3m1."]}, "run_times": {"this_property": ["Our DFT code, r²SCAN single point with density of states, 2 runs (6 atoms, 15×15×15 k-mesh for the density of states, spin-polarised): 17 s (8×8×8 k-mesh) and 62 s (13×13×13 k-mesh) on 16 vCPUs."]}}